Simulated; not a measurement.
{"formula": "Ca2TiO4", "space_group": "Fddd", "property": "Seebeck coefficient against doping and temperature", "of": {"carriers": "electrons"}, "method": {"name": "Boltzmann equation at a constant relaxation time, on r²SCAN's bands with spin–orbit coupling", "program": "The DFT code and BoltzTraP2 26.3.1", "known_error": "In our only tests with gaps over 1 eV in r²SCAN, on three oxides and TiCoSb, whose gaps reach 2.2 eV, it fell short of all 14 measured coefficients, typically by a third."}, "notes": ["BoltzTraP2 interpolated the bands from 161 k-points that symmetry leaves distinct, and misses further points near the edges by about 1 meV.", "Each mass is that of one parabolic band with as many electrons and the same conductivity or Seebeck coefficient.", "The values without an axis are for grains of all orientations side by side.", "While one sign of carrier conducts, the coefficient depends on how the relaxation time changes with energy, and not on its length. The second set of values has scattering in proportion to the density of states, which in doped crystals missed measurements by more, nearly always falling short, and sometimes had the wrong sign.", "The highest power factor is sought among the dopings of 10¹⁷ to 10²¹ per cm³ that give the coefficient the carriers' own sign, and leave the Fermi level within 0.5 eV of the gap.", "Doping only moves the Fermi level in the static crystal's bands, which is crude at 10²¹ per cm³. Phonon drag and polarons are left out, and whether the crystal can be so doped or so heated isn't calculated.", "The remaining notes are on the crystal's structure and ground state.", "In a wide-gap oxide of Ti, V, Nb, Ta, Mo or W, the gap in r²SCAN is typically 0 to 15% below the measured edge of absorption, by our tests."], "caution": "The crystal's structure or ground state is in some doubt; see the notes after the results.", "values": {"net_doping_per_cm3": [1e+18, 1e+19, 1e+20, 1e+21], "seebeck_coefficient_microvolt_per_K": {"300 K": [-446, -253, -93, -24], "600 K": [-538, -342, -160, -47], "900 K": [-594, -396, -208, -69]}, "seebeck_coefficient_with_scattering_by_density_of_states_microvolt_per_K": {"300 K": [-393, -204, -58, -1], "600 K": [-483, -287, -110, -3], "900 K": [-534, -337, -150, -10]}, "seebeck_coefficient_by_axis_microvolt_per_K": {"a": {"300 K": [-447, -254, -94, -25], "600 K": [-541, -344, -163, -50], "900 K": [-598, -400, -212, -73]}, "b": {"300 K": [-447, -254, -94, -25], "600 K": [-540, -344, -162, -49], "900 K": [-597, -400, -211, -73]}, "c": {"300 K": [-443, -250, -89, -19], "600 K": [-532, -335, -152, -36], "900 K": [-584, -386, -197, -55]}}, "conductivity_over_relaxation_time_1e18_per_ohm_m_s": {"300 K": [0.039, 0.39, 3.7, 26], "600 K": [0.037, 0.37, 3.5, 25], "900 K": [0.034, 0.34, 3.2, 23]}, "conductivity_over_relaxation_time_by_axis_1e18_per_ohm_m_s": {"a": {"300 K": [0.044, 0.44, 4.2, 31], "600 K": [0.042, 0.41, 4.0, 30], "900 K": [0.039, 0.39, 3.7, 28]}, "b": {"300 K": [0.042, 0.41, 3.9, 29], "600 K": [0.039, 0.39, 3.8, 28], "900 K": [0.037, 0.36, 3.5, 26]}, "c": {"300 K": [0.033, 0.32, 3.0, 17], "600 K": [0.029, 0.29, 2.7, 16], "900 K": [0.026, 0.26, 2.4, 15]}}, "fermi_level_above_the_conduction_band_bottom_eV": {"300 K": [-0.07, 0.0, 0.1, 0.42], "600 K": [-0.19, -0.07, 0.08, 0.41], "900 K": [-0.35, -0.16, 0.04, 0.39]}, "conductivity_mass_in_electron_masses": {"300 K": [0.72, 0.72, 0.76, 1.1], "600 K": [0.77, 0.77, 0.81, 1.1], "900 K": [0.83, 0.84, 0.87, 1.2]}, "seebeck_mass_in_electron_masses": {"300 K": [0.69, 0.69, 0.71, 0.78], "600 K": [0.71, 0.71, 0.72, 0.78], "900 K": [0.73, 0.73, 0.74, 0.79]}, "highest_power_factor_over_relaxation_time_1e10_W_per_m_K2_s": {"300 K": 3.4, "600 K": 9.0, "900 K": 15}, "doping_at_that_power_factor_per_cm3": {"300 K": 5e+19, "600 K": 1e+20, "900 K": 2e+20}, "seebeck_coefficient_at_that_power_factor_microvolt_per_K": {"300 K": -135, "600 K": -139, "900 K": -145}, "gap_of_these_bands_eV": 4.21}, "structure": {"origin_choice": 2, "cell": {"a": 6.374, "b": 10.242, "c": 12.304}, "sites": [["Ca", "16f", 0.125, 0.4365, 0.125], ["Ti", "8a", 0.125, 0.125, 0.125], ["O", "32h", 0.0361, 0.2596, 0.4498]], "relaxed_in": "r²SCAN", "starting_structure": "a calculated one from the Alexandria database"}, "ground_state": {"method": "r²SCAN", "program": "dft", "energy_above_hull_meV_per_atom": 47, "magnetic_order": "none"}, "notes_on_the_results": {"notes": ["The bands have a gap of 4.21 eV, against a gap of 4.21 eV without spin–orbit coupling.", "Within 0.3 eV of their bottom, the conduction bands have minima at Γ (one valley).", "The remaining notes are on the crystal's structure and ground state.", "The crystal lies 47 meV per atom above another structure of this formula, one built by analogy with a form of Ca₂GeO₄, in space group Pnma."]}, "run_times": {"this_property": ["r²SCAN+SOC single point with band energies, 3 runs (14 atoms, 45 k-points): from 11 s (bands at 21 k-points) to 32 s (bands at 134 k-points) on 16 vCPUs (AMD EPYC), summing to 59 s.", "BoltzTraP2, band interpolation and Boltzmann transport (14 atoms, 14 bands, 161 irreducible k-points): 8 s on 4 vCPUs (AMD EPYC).", "BoltzTraP2, band interpolation and search for valleys (14 atoms, 14 bands, 161 irreducible k-points): 3 s on 4 vCPUs (AMD EPYC).", "Together these used 16 vCPU-minutes."]}}